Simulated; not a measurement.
{"formula": "Na6Be8O11", "space_group": "P-1", "property": "infrared spectrum", "method": {"name": "r²SCAN, from the harmonic vibrations at Γ and the Born charges", "program": "dft", "known_error": "In our tests of r²SCAN on 200 measured infrared and Raman lines of 41 crystals, half of the frequencies were within 1.6% and nine in ten within 7%, soft ones worst, but no intensity was compared with a measurement."}, "notes": ["By symmetry, the optical modes are 36Ag, seen in Raman spectra alone; and 36Au, seen in infrared spectra alone.", "Only a few kinds of bond are examined in naming a mode's motion, so it may also stretch others.", "The lines are at their harmonic, transverse frequencies. Stability away from Γ wasn't calculated. Intensities are areas, averaged over directions and for a mole of the formula as it's written. A relative one has the largest as 100, and is null where symmetry forbids the line. Only the main shares of the kinetic energy are given.", "The remaining notes are on the crystal's structure and ground state.", "The gap in r²SCAN is typically 20 to 30% too narrow, by our tests."], "structure": {"cell": {"a": 5.204, "b": 6.379, "c": 8.228, "alpha": 103.01, "beta": 94.43, "gamma": 103.22}, "sites": [["Na", "2i", 0.0337, 0.2584, 0.5812], ["Na", "2i", 0.1949, 0.7701, 0.7822], ["Na", "2i", 0.2208, 0.3866, 1.0003], ["Be", "2i", 0.1658, 0.9751, 0.1524], ["Be", "2i", 0.4447, 0.429, 0.3638], ["Be", "2i", 0.4642, 0.735, 0.2549], ["Be", "2i", 0.4763, 0.1364, 0.4493], ["O", "1a", 0, 0, 0], ["O", "2i", 0.2136, 0.7462, 0.149], ["O", "2i", 0.2589, 0.1723, 0.3115], ["O", "2i", 0.3311, 0.6124, 0.4914], ["O", "2i", 0.3633, 0.0501, 0.613], ["O", "2i", 0.4273, 0.4762, 0.7814]], "relaxed_in": "r²SCAN", "starting_structure": "a measured one from the Crystallography Open Database"}, "values": {"infrared_active_lines": 36, "strongest_line_cm-1": 851, "its_intensity_km_per_mol": 2707, "total_intensity_km_per_mol": 14067, "highest_polar_longitudinal_frequency_cm-1": 1161, "lines": [{"frequency_cm-1": 60, "symmetry": "Au", "relative_intensity": 5, "raman_active": false, "kinetic_energy": "Na 59%, O 35%"}, {"frequency_cm-1": 73, "symmetry": "Ag", "relative_intensity": null, "raman_active": true, "kinetic_energy": "Na 83%, O 16%"}, {"frequency_cm-1": 105, "symmetry": "Au", "relative_intensity": 6, "raman_active": false, "kinetic_energy": "Na 60%, O 35%"}, {"frequency_cm-1": 107, "symmetry": "Ag", "relative_intensity": null, "raman_active": true, "kinetic_energy": "O 48%, Na 39%"}, {"frequency_cm-1": 118, "symmetry": "Ag", "relative_intensity": null, "raman_active": true, "kinetic_energy": "Na 83%"}, {"frequency_cm-1": 123, "symmetry": "Au", "relative_intensity": 2, "raman_active": false, "kinetic_energy": "Na 91%"}, {"frequency_cm-1": 144, "symmetry": "Au", "relative_intensity": 2, "raman_active": false, "kinetic_energy": "Na 64%, O 31%"}, {"frequency_cm-1": 152, "symmetry": "Ag", "relative_intensity": null, "raman_active": true, "kinetic_energy": "Na 96%"}, {"frequency_cm-1": 153, "symmetry": "Au", "relative_intensity": 5, "raman_active": false, "kinetic_energy": "Na 61%, O 32%"}, {"frequency_cm-1": 156, "symmetry": "Au", "relative_intensity": 2, "raman_active": false, "kinetic_energy": "O 53%, Na 35%"}, {"frequency_cm-1": 172, "symmetry": "Ag", "relative_intensity": null, "raman_active": true, "kinetic_energy": "Na 89%"}, {"frequency_cm-1": 177, "symmetry": "Au", "relative_intensity": 4, "raman_active": false, "kinetic_energy": "Na 69%, O 25%"}, {"frequency_cm-1": 177, "symmetry": "Ag", "relative_intensity": null, "raman_active": true, "kinetic_energy": "Na 80%"}, {"frequency_cm-1": 192, "symmetry": "Ag", "relative_intensity": null, "raman_active": true, "kinetic_energy": "O 66%, Na 25%"}, {"frequency_cm-1": 201, "symmetry": "Ag", "relative_intensity": null, "raman_active": true, "kinetic_energy": "Na 88%"}, {"frequency_cm-1": 202, "symmetry": "Au", "relative_intensity": 7, "raman_active": false, "kinetic_energy": "Na 74%, O 23%"}, {"frequency_cm-1": 217, "symmetry": "Ag", "relative_intensity": null, "raman_active": true, "kinetic_energy": "Na 63%, O 31%"}, {"frequency_cm-1": 222, "symmetry": "Au", "relative_intensity": 0, "raman_active": false, "kinetic_energy": "Na 56%, O 35%"}, {"frequency_cm-1": 229, "symmetry": "Ag", "relative_intensity": null, "raman_active": true, "kinetic_energy": "Na 91%"}, {"frequency_cm-1": 233, "symmetry": "Au", "relative_intensity": 5, "raman_active": false, "kinetic_energy": "O 51%, Na 43%"}, {"frequency_cm-1": 249, "symmetry": "Au", "relative_intensity": 14, "raman_active": false, "kinetic_energy": "Na 58%, O 35%"}, {"frequency_cm-1": 254, "symmetry": "Ag", "relative_intensity": null, "raman_active": true, "kinetic_energy": "Na 46%, O 43%"}, {"frequency_cm-1": 265, "symmetry": "Ag", "relative_intensity": null, "raman_active": true, "kinetic_energy": "Na 61%, O 29%"}, {"frequency_cm-1": 270, "symmetry": "Au", "relative_intensity": 9, "raman_active": false, "kinetic_energy": "O 48%, Na 47%"}, {"frequency_cm-1": 277, "symmetry": "Au", "relative_intensity": 3, "raman_active": false, "kinetic_energy": "Na 45%, O 44%"}, {"frequency_cm-1": 283, "symmetry": "Ag", "relative_intensity": null, "raman_active": true, "kinetic_energy": "O 59%, Na 30%"}, {"frequency_cm-1": 301, "symmetry": "Au", "relative_intensity": 2, "raman_active": false, "kinetic_energy": "O 73%, Be 19%"}, {"frequency_cm-1": 332, "symmetry": "Ag", "relative_intensity": null, "raman_active": true, "kinetic_energy": "O 84%"}, {"frequency_cm-1": 337, "symmetry": "Au", "relative_intensity": 1, "raman_active": false, "kinetic_energy": "O 78%, Be 18%"}, {"frequency_cm-1": 364, "symmetry": "Au", "relative_intensity": 4, "raman_active": false, "kinetic_energy": "O 78%, Be 17%"}, {"frequency_cm-1": 370, "symmetry": "Ag", "relative_intensity": null, "raman_active": true, "kinetic_energy": "O 82%"}, {"frequency_cm-1": 378, "symmetry": "Au", "relative_intensity": 4, "raman_active": false, "kinetic_energy": "O 84%"}, {"frequency_cm-1": 387, "symmetry": "Ag", "relative_intensity": null, "raman_active": true, "kinetic_energy": "O 73%, Be 27%"}, {"frequency_cm-1": 410, "symmetry": "Ag", "relative_intensity": null, "raman_active": true, "kinetic_energy": "O 59%, Be 32%"}, {"frequency_cm-1": 416, "symmetry": "Ag", "relative_intensity": null, "raman_active": true, "kinetic_energy": "O 74%, Be 24%"}, {"frequency_cm-1": 427, "symmetry": "Au", "relative_intensity": 1, "raman_active": false, "kinetic_energy": "O 77%, Be 22%"}, {"frequency_cm-1": 435, "symmetry": "Au", "relative_intensity": 7, "raman_active": false, "kinetic_energy": "Be 49%, O 46%"}, {"frequency_cm-1": 495, "symmetry": "Au", "relative_intensity": 2, "raman_active": false, "kinetic_energy": "O 73%, Be 27%"}, {"frequency_cm-1": 496, "symmetry": "Ag", "relative_intensity": null, "raman_active": true, "kinetic_energy": "O 70%, Be 30%"}, {"frequency_cm-1": 505, "symmetry": "Ag", "relative_intensity": null, "raman_active": true, "kinetic_energy": "O 50%, Be 50%", "motion": "stretches Be–O"}, {"frequency_cm-1": 523, "symmetry": "Ag", "relative_intensity": null, "raman_active": true, "kinetic_energy": "O 66%, Be 34%"}, {"frequency_cm-1": 532, "symmetry": "Au", "relative_intensity": 3, "raman_active": false, "kinetic_energy": "O 66%, Be 32%"}, {"frequency_cm-1": 554, "symmetry": "Au", "relative_intensity": 2, "raman_active": false, "kinetic_energy": "O 83%, Be 16%"}, {"frequency_cm-1": 572, "symmetry": "Ag", "relative_intensity": null, "raman_active": true, "kinetic_energy": "O 58%, Be 41%"}, {"frequency_cm-1": 582, "symmetry": "Au", "relative_intensity": 14, "raman_active": false, "kinetic_energy": "Be 71%, O 28%"}, {"frequency_cm-1": 588, "symmetry": "Au", "relative_intensity": 5, "raman_active": false, "kinetic_energy": "Be 64%, O 35%"}, {"frequency_cm-1": 591, "symmetry": "Ag", "relative_intensity": null, "raman_active": true, "kinetic_energy": "Be 52%, O 47%"}, {"frequency_cm-1": 596, "symmetry": "Ag", "relative_intensity": null, "raman_active": true, "kinetic_energy": "O 51%, Be 48%"}, {"frequency_cm-1": 607, "symmetry": "Au", "relative_intensity": 7, "raman_active": false, "kinetic_energy": "O 68%, Be 31%"}, {"frequency_cm-1": 612, "symmetry": "Ag", "relative_intensity": null, "raman_active": true, "kinetic_energy": "O 66%, Be 34%"}, {"frequency_cm-1": 646, "symmetry": "Ag", "relative_intensity": null, "raman_active": true, "kinetic_energy": "O 62%, Be 38%", "motion": "stretches Be–O"}, {"frequency_cm-1": 651, "symmetry": "Au", "relative_intensity": 3, "raman_active": false, "kinetic_energy": "O 77%, Be 22%"}, {"frequency_cm-1": 654, "symmetry": "Ag", "relative_intensity": null, "raman_active": true, "kinetic_energy": "Be 58%, O 42%"}, {"frequency_cm-1": 685, "symmetry": "Ag", "relative_intensity": null, "raman_active": true, "kinetic_energy": "Be 57%, O 43%", "motion": "stretches Be–O"}, {"frequency_cm-1": 694, "symmetry": "Au", "relative_intensity": 50, "raman_active": false, "kinetic_energy": "Be 63%, O 37%", "motion": "stretches Be–O"}, {"frequency_cm-1": 702, "symmetry": "Ag", "relative_intensity": null, "raman_active": true, "kinetic_energy": "O 83%, Be 17%", "motion": "stretches Be–O"}, {"frequency_cm-1": 769, "symmetry": "Au", "relative_intensity": 57, "raman_active": false, "kinetic_energy": "Be 71%, O 29%", "motion": "stretches Be–O"}, {"frequency_cm-1": 783, "symmetry": "Au", "relative_intensity": 4, "raman_active": false, "kinetic_energy": "O 85%", "motion": "stretches Be–O"}, {"frequency_cm-1": 805, "symmetry": "Ag", "relative_intensity": null, "raman_active": true, "kinetic_energy": "Be 73%, O 27%", "motion": "stretches Be–O"}, {"frequency_cm-1": 851, "symmetry": "Au", "relative_intensity": 100, "raman_active": false, "kinetic_energy": "Be 63%, O 37%", "motion": "stretches Be–O"}, {"frequency_cm-1": 858, "symmetry": "Au", "relative_intensity": 40, "raman_active": false, "kinetic_energy": "Be 75%, O 24%", "motion": "stretches Be–O"}, {"frequency_cm-1": 876, "symmetry": "Ag", "relative_intensity": null, "raman_active": true, "kinetic_energy": "Be 80%, O 19%", "motion": "stretches Be–O"}, {"frequency_cm-1": 914, "symmetry": "Au", "relative_intensity": 25, "raman_active": false, "kinetic_energy": "Be 81%, O 19%", "motion": "stretches Be–O"}, {"frequency_cm-1": 939, "symmetry": "Ag", "relative_intensity": null, "raman_active": true, "kinetic_energy": "Be 83%, O 17%", "motion": "stretches Be–O"}, {"frequency_cm-1": 957, "symmetry": "Au", "relative_intensity": 11, "raman_active": false, "kinetic_energy": "Be 81%, O 19%", "motion": "stretches Be–O"}, {"frequency_cm-1": 985, "symmetry": "Ag", "relative_intensity": null, "raman_active": true, "kinetic_energy": "Be 91%", "motion": "stretches Be–O"}, {"frequency_cm-1": 1007, "symmetry": "Au", "relative_intensity": 46, "raman_active": false, "kinetic_energy": "Be 78%, O 22%", "motion": "stretches Be–O"}, {"frequency_cm-1": 1010, "symmetry": "Ag", "relative_intensity": null, "raman_active": true, "kinetic_energy": "Be 79%, O 20%", "motion": "stretches Be–O"}, {"frequency_cm-1": 1029, "symmetry": "Au", "relative_intensity": 49, "raman_active": false, "kinetic_energy": "Be 72%, O 28%", "motion": "stretches Be–O"}, {"frequency_cm-1": 1039, "symmetry": "Ag", "relative_intensity": null, "raman_active": true, "kinetic_energy": "Be 74%, O 26%", "motion": "stretches Be–O"}, {"frequency_cm-1": 1053, "symmetry": "Ag", "relative_intensity": null, "raman_active": true, "kinetic_energy": "Be 71%, O 29%", "motion": "stretches Be–O"}, {"frequency_cm-1": 1100, "symmetry": "Au", "relative_intensity": 19, "raman_active": false, "kinetic_energy": "Be 58%, O 42%", "motion": "stretches Be–O"}]}, "ground_state": {"method": "r²SCAN", "program": "dft", "energy_above_hull_meV_per_atom": 4, "magnetic_order": "none"}, "notes_on_the_results": {"notes": ["The Born charges, as means over directions and each element's atoms, are 1.07 for Na, 1.57 for Be and −1.72 for O. A line's dipole needn't follow from the mean Born charges, since their principal values run from 0.72 to 2.18 for Be and from −2.73 to −1.13 for O."]}, "run_times": {"this_property": ["r²SCAN DFPT Γ-point phonons, permittivity and Born charges with their ground state (25 atoms, 48 k-points, further k-points of its own for the field's response): 57 s on 16 vCPUs (AMD EPYC)."]}}